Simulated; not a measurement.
{"formula": "Sc6Au5In", "space_group": "Immm", "property": "Mössbauer parameters", "of": {"nucleus": "197Au"}, "method": {"name": "r²SCAN", "program": "dft", "known_error": "Those of linear gold(I) were 11 to 38% too small, and those of square-planar gold(III) up to 1.9 mm/s off, most of all where the measured one is near zero."}, "notes": ["Spin–orbit coupling is left out, which can move the gradients at and beside Au and In. In our tests it moved some heavy elements' by next to nothing, and Bi's in Bi₂Se₃ by over half.", "The line was fitted to shifts from −1.47 to +2.45 mm/s, so one outside that range may be further off."], "caution": "Some of these results are doubtful; see the notes after them.", "values": {"sites": {"Au1": {"isomer_shift_mm_per_s": null, "quadrupole_splitting_mm_per_s": -0.14, "Vzz_1e21_V_per_m2": -1.28, "asymmetry": 0.49, "Vzz_axis": "along c"}, "Au2": {"isomer_shift_mm_per_s": null, "quadrupole_splitting_mm_per_s": 0.26, "Vzz_1e21_V_per_m2": 2.48, "asymmetry": 0.06, "Vzz_axis": "along c"}, "Au3": {"isomer_shift_mm_per_s": null, "quadrupole_splitting_mm_per_s": -0.36, "Vzz_1e21_V_per_m2": -3.37, "asymmetry": 0.14, "Vzz_axis": "along a"}}}, "structure": {"cell": {"a": 4.801, "b": 6.846, "c": 14.488}, "sites": [["Sc", "4g", 0, 0.2352, 0], ["Sc", "8l", 0, 0.2558, 0.3283], ["Au", "2b", 0, 0.5, 0.5], ["Au", "4i", 0, 0, 0.1684], ["Au", "4j", 0.5, 0, 0.3477], ["In", "2c", 0.5, 0.5, 0]], "relaxed_in": "r²SCAN", "starting_structure": "a calculated one from the Alexandria database"}, "ground_state": {"method": "r²SCAN", "program": "dft", "energy_above_hull_meV_per_atom": 14, "magnetic_order": "none"}, "notes_on_the_results": {"notes": ["The parameters are for atoms at rest. Velocities are for the γ ray of 77.3 keV. The splitting has the sign of eQVzz, for the ground level's tabulated quadrupole moment Q of +547 mb (Stone, IAEA, INDC(NDS)-0833, 2021). A site's number counts its element's sites in the structure's order.", "At Au1 the isomer shift comes out as +5.37 mm/s.", "At Au1, a coarser mesh of k-points changes the quadrupole splitting by 0.03 mm/s.", "At Au2 the isomer shift comes out as +6.00 mm/s.", "At Au2, a coarser mesh of k-points changes the quadrupole splitting by 0.04 mm/s.", "At Au3 the isomer shift comes out as +5.18 mm/s.", "At Au3, a coarser mesh of k-points changes the quadrupole splitting by 0.02 mm/s.", "By Löwdin's projections in the DFT code, Au1's d orbitals hold 9.59 electrons, and dxy + dx²−y² − (dxz + dyz)/2 − dz² is −0.01, with z along the axis of Vzz; Au2's d orbitals hold 9.59 electrons, and dxy + dx²−y² − (dxz + dyz)/2 − dz² is 0.00, with z along the axis of Vzz; Au3's d orbitals hold 9.59 electrons, and dxy + dx²−y² − (dxz + dyz)/2 − dz² is 0.00, with z along the axis of Vzz. These counts move charge from anions to cations, so they compare only between sites with like neighbours, and to about 0.03 electron. A positive imbalance makes Vzz more positive, but uneven p orbitals, which aren't counted, often outweigh it.", "The isomer shift is against a source in Pt, from the density at the nucleus by a straight line that is fitted to the measured shifts of 12 sites. It misses those by nearly a fifth of their range, so the shift isn't given as a value."]}, "run_times": {"this_property": ["r²SCAN single point with electric field gradients (12 atoms, 960 k-points): 1.8 min on 4 vCPUs (Intel Xeon).", "r²SCAN single point with electric field gradients on a coarser k-mesh as a check (12 atoms, 432 k-points): 30 s on 4 vCPUs (Intel Xeon).", "r²SCAN single point (12 atoms, 432 k-points): 16 s on 16 vCPUs (AMD EPYC).", "Together these used 13 vCPU-minutes."]}}